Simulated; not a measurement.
{"material": "amorphous As₄₂Sb₁₇Se₂₉Te₁₂", "family": "selector and phase-change alloys", "design": {"base": "As", "second": "Sb", "second_percent": 17, "third": "Te", "third_percent": 12, "fourth": "Se", "fourth_percent": 29}, "nominal_atomic_percent": {"As": 42.0, "Sb": 17.0, "Se": 29.0, "Te": 12.0}, "method": "One cell of this glass, which learned potentials quenched from the melt and DFT then relaxed. One cell's values scatter about the glass's. The melts were cooled under a load, which was chosen to bring six trial glasses near their measured densities. So fast a quench leaves more disorder than a real glass has, and the composition may really crystallise or unmix. VASP then calculated the cells in r²SCAN+rVV10 at one k-point, without spin. A cell counts as relaxed if no force is over 0.15 eV/Å. A learned potential proposes how the ions follow a strain or a field, and directions in which it slides are pinned. That can leave one cell's modulus a fifth too high. The moduli are Voigt's averages, an upper bound. Neighbours are counted within 0.4 Å of the sum of their covalent radii but not across four-membered rings, and their means are over the atoms. The mean bond length averages each kind of bond's median. The formation energy is from the elements' crystals and molecules, whose runs had their own cutoff and k-meshes, with no correction. The electrons' responses are plain r²SCAN's. The spectrum is of independent electrons on a finer mesh, with the empty bands raised by HSE06's shift. Tauc's line is fitted where α is 100,000 to 400,000 per cm. The index is at 1550 nm, from that spectrum alone. The index leaves out the defects' absorption, below the Tauc gap or under 0.25 eV in r²SCAN. A nearly gapless cell's index can be a fifth from the others'.", "check_against_measurements": {"summary": "Against measurements on chalcogenide films and glasses, this method's mean error, and its root-mean-square error in a change, were: density 3% low and 4% (32 cases, and 1 with no value); Young's modulus 14% low and 20% (32 cases); index 7% high and 11% (18 cases); dielectric constant κ 4% high and 24% (8 cases, and 2 with no value); Tauc gap 22% low and 29% (27 cases). Over amorphous materials of all sorts, they were 1% high and 2% for 50 bond lengths, and 1% high and 13% for 53 coordination numbers. Between like materials the Tauc gap did no better than predicting no change. There were too few cases to judge dielectric constant κ. No formation energy or thermal conductivity was compared.", "properties": {"density": {"bar": "met", "least_change_taken_as_resolved": "10%"}, "Young's modulus": {"bar": "missed, with an error in a change of 20%, against a bar of 13% and 44% for predicting no change", "least_change_taken_as_resolved": "22%"}, "refractive index": {"bar": "missed, with an error in a change of 11%, against a bar of 3.5% and 22% for predicting no change", "least_change_taken_as_resolved": "13%"}, "mean bond length": {"bar": "missed, with an error in a change of 2.7% among films, against a bar of 2% and 22% for predicting no change", "least_change_taken_as_resolved": "4%"}, "mean coordination number": {"bar": "missed, with an error in a change of 13% (15% among films), against a bar of 10% and 69% for predicting no change", "least_change_taken_as_resolved": "17%"}}, "failed": {"Tauc gap, between like materials": "an error in a change of 29%, against a bar of 9% and 24% for predicting no change"}}, "atoms_in_the_cell": {"As": 41, "Sb": 17, "Se": 29, "Te": 12}, "density_g_per_cm3": 5.047, "youngs_modulus_gpa": 20.534, "mean_coordination": 2.667, "mean_bond_length_angstrom": 2.581, "formation_energy_ev_per_atom": 0.005, "refractive_index": 3.747, "tauc_gap_ev": 0.937, "bulk_modulus_gpa": 16.648, "shear_modulus_gpa": 7.932, "hse06_gap_between_levels_at_gamma_ev": 0.878, "failures": ["It gave no response to a field. Its Born charges missed their sum rule by over 0.1 e an atom, as a stalled run's can, and it is left out."], "structure_from_the_learned_potential": {"cubic_cell_side_angstrom": 14.304, "positions_angstrom": {"As": [[5.39, 9.862, 0.085], [4.246, 1.383, 3.334], [3.434, 4.819, 3.614], [13.792, 0.659, 6.059], [2.768, 5.308, 7.058], [6.453, 10.615, 4.787], [4.326, 1.103, 0.876], [10.665, 7.801, 9.401], [1.854, 1.441, 3.915], [6.726, 12.973, 4.068], [0.905, 3.678, 6.929], [12.52, 1.484, 11.774], [10.023, 4.621, 4.513], [12.317, 7.495, 12.586], [7.444, 12.011, 10.123], [7.562, 9.545, 9.818], [4.22, 3.785, 5.731], [14.05, 12.652, 10.607], [13.911, 0.841, 9.798], [10.239, 6.984, 5.391], [6.262, 14.043, 6.291], [2.586, 1.994, 6.19], [13.699, 8.221, 6.855], [1.363, 10.347, 4.796], [12.224, 0.559, 8.004], [12.486, 2.488, 4.951], [12.235, 10.082, 6.294], [7.238, 12.063, 7.565], [14.291, 8.521, 3.783], [4.304, 13.302, 3.991], [12.521, 9.97, 12.788], [13.906, 12.918, 0.131], [13.088, 5.821, 1.66], [14.125, 4.378, 4.866], [13.022, 13.128, 4.612], [12.513, 13.422, 12.402], [5.711, 8.158, 1.85], [2.488, 6.658, 4.99], [14.105, 11.642, 6.254], [12.93, 7.116, 10.254], [1.328, 3.669, 3.042]], "Sb": [[9.964, 4.264, 13.584], [0.714, 9.318, 1.191], [8.548, 0.261, 12.714], [5.066, 4.15, 10.569], [3.333, 7.927, 9.005], [4.685, 6.887, 12.549], [8.518, 1.387, 6.523], [14.186, 9.294, 9.358], [6.211, 4.023, 0.941], [4.268, 9.503, 3.625], [0.169, 2.093, 13.686], [3.282, 11.667, 10.113], [6.434, 0.799, 9.611], [10.277, 12.665, 4.551], [2.63, 1.221, 10.688], [9.032, 9.654, 7.581], [9.167, 10.673, 1.104]], "Se": [[5.544, 6.644, 9.386], [12.481, 9.841, 0.901], [5.439, 12.045, 11.478], [3.245, 13.929, 8.706], [12.42, 11.247, 9.459], [7.278, 4.478, 12.943], [12.145, 9.619, 3.95], [1.382, 13.921, 13.183], [9.628, 0.846, 4.267], [10.301, 12.834, 1.844], [3.762, 3.366, 0.189], [9.191, 5.293, 2.338], [8.731, 1.624, 10.541], [10.304, 12.606, 12.232], [4.594, 7.644, 5.533], [11.989, 6.459, 7.017], [4.241, 10.292, 8.157], [3.756, 7.095, 0.757], [2.579, 3.662, 9.791], [6.17, 3.121, 8.454], [13.384, 0.697, 1.267], [6.855, 11.746, 0.534], [10.072, 1.728, 14.224], [6.717, 1.441, 1.098], [2.873, 8.459, 11.553], [6.687, 8.466, 12.926], [5.085, 1.439, 11.755], [12.438, 3.757, 0.76], [0.48, 10.456, 12.533]], "Te": [[9.556, 9.01, 11.464], [8.399, 9.39, 3.52], [8.021, 7.103, 6.826], [9.301, 5.524, 9.368], [9.688, 13.018, 7.823], [1.119, 12.103, 2.821], [3.7, 12.065, 1.696], [0.199, 6.79, 13.893], [11.528, 3.032, 7.381], [10.731, 7.199, 1.548], [11.194, 4.196, 10.982], [7.602, 3.866, 5.115]]}}, "structure_relaxed_by_dft": {"cubic_cell_side_angstrom": 14.34, "positions_angstrom": {"As": [[5.563, 9.881, 14.285], [4.203, 1.41, 3.193], [3.396, 4.759, 3.544], [13.815, 0.694, 6.163], [2.924, 5.148, 7.041], [6.316, 10.619, 4.76], [4.373, 1.115, 0.719], [10.696, 7.86, 9.349], [1.785, 1.35, 3.781], [6.695, 12.96, 3.964], [0.965, 3.615, 6.87], [12.507, 1.577, 11.915], [10.006, 4.587, 4.564], [12.256, 7.495, 12.684], [7.336, 12.083, 10.031], [7.568, 9.595, 9.758], [4.274, 3.585, 5.583], [14.109, 12.781, 10.884], [13.944, 0.891, 9.972], [10.279, 6.978, 5.442], [6.265, 13.991, 6.231], [2.535, 1.88, 6.062], [13.817, 8.211, 7.007], [1.513, 10.414, 4.867], [12.257, 0.623, 8.106], [12.495, 2.499, 4.971], [12.418, 10.102, 6.439], [7.346, 12.1, 7.491], [0.083, 8.58, 3.885], [4.275, 13.368, 3.886], [12.441, 9.967, 12.963], [13.792, 13.07, 0.39], [13.204, 5.849, 1.661], [14.174, 4.365, 4.832], [13.127, 13.176, 4.721], [12.443, 13.562, 12.607], [6.005, 8.162, 1.687], [2.529, 6.556, 5.047], [14.295, 11.703, 6.346], [12.899, 7.179, 10.328], [1.274, 3.612, 2.972]], "Sb": [[9.854, 4.313, 13.699], [0.807, 9.279, 1.273], [8.453, 0.371, 12.751], [4.83, 3.964, 10.793], [3.186, 7.879, 9.126], [5.032, 6.972, 12.271], [8.444, 1.361, 6.503], [14.254, 9.335, 9.493], [6.044, 4.267, 0.821], [4.335, 9.303, 3.432], [0.021, 2.178, 13.913], [3.135, 11.629, 10.028], [6.6, 1.008, 9.449], [10.409, 12.676, 4.695], [2.454, 0.93, 10.634], [9.044, 9.669, 7.492], [9.259, 10.681, 1.231]], "Se": [[5.435, 6.689, 9.4], [12.617, 9.762, 1.034], [5.322, 12.091, 11.362], [3.13, 13.818, 8.56], [12.635, 11.429, 9.532], [7.215, 4.593, 12.832], [12.292, 9.718, 4.064], [1.29, 14.042, 13.557], [9.615, 0.779, 4.284], [10.448, 12.83, 1.937], [3.715, 3.37, 0.026], [9.221, 5.349, 2.406], [8.868, 1.663, 10.545], [10.254, 12.722, 12.382], [4.722, 7.495, 5.345], [12.056, 6.446, 7.056], [4.044, 10.191, 8.099], [4.262, 6.796, 0.664], [2.392, 3.358, 9.849], [6.186, 3.428, 8.627], [13.182, 0.806, 1.433], [6.987, 11.761, 0.509], [10.075, 1.736, 14.228], [6.702, 1.565, 0.988], [2.974, 8.508, 11.674], [6.958, 8.653, 12.774], [5.144, 1.379, 11.595], [12.307, 3.794, 0.954], [0.322, 10.542, 12.592]], "Te": [[9.787, 9.512, 11.179], [8.463, 9.539, 3.739], [8.068, 7.077, 6.889], [9.238, 5.607, 9.544], [9.784, 13.05, 7.909], [1.141, 12.002, 2.738], [3.706, 12.073, 1.64], [0.162, 6.732, 13.812], [11.501, 3.038, 7.367], [10.861, 7.211, 1.711], [11.189, 4.383, 11.131], [7.556, 3.807, 5.064]]}}, "run_times": ["melt and quench on a learned NEP in LAMMPS, and an anneal on PET-MAD-S 1.6, 6 runs (99 to 101 atoms): 1,649 to 1,862 s each on 4 vCPUs (AMD EPYC).", "r²SCAN+rVV10 relaxation in VASP, 6 runs (99 to 101 atoms): 368 to 2,104 s each on 16 vCPUs (AMD EPYC, Intel Xeon).", "r²SCAN response to a field in VASP, 3 runs (99 to 101 atoms): 1,541 to 5,439 s each on 16 vCPUs (AMD EPYC, Intel Xeon).", "r²SCAN+rVV10 elastic constants in VASP, 6 runs (99 to 101 atoms): 744 to 1,152 s each on 16 vCPUs (AMD EPYC, Intel Xeon).", "HSE06 levels in VASP, 4 runs (99 to 101 atoms): 158 to 258 s each on 16 vCPUs (AMD EPYC, Intel Xeon).", "r²SCAN optical spectrum in VASP, 4 runs (99 to 101 atoms): 404 to 1,031 s each on 16 vCPUs (AMD EPYC, Intel Xeon).", "r²SCAN+rVV10 force constants in VASP (99 atoms): 457 s on 16 vCPUs (AMD EPYC).", "r²SCAN response to a field in VASP, with no result: 4,656 s on 16 vCPUs (Intel Xeon)."]}